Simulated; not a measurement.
{"series": "The Si–W system: Hall coefficients", "what_changes": "the structure, and the share of W where the formulas differ", "about": "These values are gathered from the members' own records, and the series may have further members that aren't given here. A pair of members is compared in the methods that have both. The methods disagree on it if two put it in opposite orders, each by more than any stated margin, and it's otherwise too close to tell if one is within that margin. Signs are counted likewise. A percentage is null where the mean size is within the margin. Agreement between methods doesn't show that they're right.", "quantities": [{"quantity": "the mean weak-field Hall coefficient at 295 K, for equal mean free paths, in 1e-10 m³/C", "methods_and_checks": ["Plane-wave PAW DFT, on perfect crystals at zero pressure, some of which may really be disordered, or stable only at another pressure or temperature. The main method is r²SCAN. Every method takes the main one's 0 K lattice. The transport is semiclassical, and the scattering isn't calculated: all states are assumed to have equal paths. The mean is a third of the Hall tensor's trace, and is negative for electrons. Our Hall coefficients missed their lab check, which was fixed beforehand for equal paths. In 15 nonmagnetic compounds at room temperature, two of them silicides and none an aluminide, the main method's differed from the measured ones by a median 59%, with one sign wrong, and 5 of 14 elements' signs were wrong too. For equal times the compounds' differed by 57%, with no sign wrong. With the phonons' own scattering they differed by 39%, with no sign wrong, in the 14 that gave a value. Most of the measurements are of films or were read off figures, and three doubtful ones were left out. Other studies of three of our worst misses, which we looked for only afterwards, differ from those used by up to tenfold and lie nearer to ours, so these figures may overstate our errors up to twofold."], "members": [{"member": "WSi2 (I4/mmm)", "note": "In r²SCAN its bands' parts of the mean Hall coefficient for equal paths nearly cancel, so unequal scattering could change even its sign.", "r²SCAN": 2.92, "PBEsol": 2.74, "LAK": 2.91, "HSE06": 3.22, "r²SCAN with spin–orbit coupling": 2.99}, {"member": "W5Si3 (I4/mcm)", "note": "In HSE06 the program warned of a possible lower state, with a gap or unpaired spins, though true metals can get that warning too. None was searched for. For a field along at least one axis, the Hall coefficient's sign depends on the scattering.", "r²SCAN": -3.29, "PBEsol": -3.25, "LAK": -3.4, "HSE06": -3.14, "r²SCAN with spin–orbit coupling": -3.12}], "agreement": {"margin": 0.05, "all methods": {"on_each_member's_sign": {"agree": 2, "disagree": 0}, "on_each_pair's_order": {"agree": 1, "disagree": 0}}, "PBEsol against r²SCAN": {"on_each_member's_sign": {"agree": 2, "disagree": 0}, "on_each_pair's_order": {"agree": 1, "disagree": 0}, "mean_difference": -0.07, "mean_absolute_difference_as_percent_of_the_mean_size": 3.5, "mean_absolute_difference_in_changes_between_members_as_percent_of_their_mean_size": 3.5}, "LAK against r²SCAN": {"on_each_member's_sign": {"agree": 2, "disagree": 0}, "on_each_pair's_order": {"agree": 1, "disagree": 0}, "mean_difference": -0.06, "mean_absolute_difference_as_percent_of_the_mean_size": 1.9, "mean_absolute_difference_in_changes_between_members_as_percent_of_their_mean_size": 1.6}, "HSE06 against r²SCAN": {"on_each_member's_sign": {"agree": 2, "disagree": 0}, "on_each_pair's_order": {"agree": 1, "disagree": 0}, "mean_difference": 0.225, "mean_absolute_difference_as_percent_of_the_mean_size": 7.2, "mean_absolute_difference_in_changes_between_members_as_percent_of_their_mean_size": 2.4}, "r²SCAN with spin–orbit coupling against r²SCAN": {"on_each_member's_sign": {"agree": 2, "disagree": 0}, "on_each_pair's_order": {"agree": 1, "disagree": 0}, "mean_difference": 0.12, "mean_absolute_difference_as_percent_of_the_mean_size": 3.9, "mean_absolute_difference_in_changes_between_members_as_percent_of_their_mean_size": 1.6}}}, {"quantity": "the mean weak-field Hall coefficient at 295 K, for equal relaxation times, in 1e-10 m³/C", "methods_and_checks": ["Plane-wave PAW DFT, on perfect crystals at zero pressure, some of which may really be disordered, or stable only at another pressure or temperature. The main method is r²SCAN. Every method takes the main one's 0 K lattice. The transport is semiclassical, and the scattering isn't calculated: all states are assumed to have equal times. The mean is a third of the Hall tensor's trace, and is negative for electrons. Our Hall coefficients missed their lab check, which was fixed beforehand for equal paths. In 15 nonmagnetic compounds at room temperature, two of them silicides and none an aluminide, the main method's differed from the measured ones by a median 59%, with one sign wrong, and 5 of 14 elements' signs were wrong too. For equal times the compounds' differed by 57%, with no sign wrong. With the phonons' own scattering they differed by 39%, with no sign wrong, in the 14 that gave a value. Most of the measurements are of films or were read off figures, and three doubtful ones were left out. Other studies of three of our worst misses, which we looked for only afterwards, differ from those used by up to tenfold and lie nearer to ours, so these figures may overstate our errors up to twofold."], "members": [{"member": "WSi2 (I4/mmm)", "note": "In r²SCAN its bands' parts of the mean Hall coefficient for equal paths nearly cancel, so unequal scattering could change even its sign.", "r²SCAN": 6.66, "PBEsol": 7.03, "LAK": 5.89, "HSE06": 7.71, "r²SCAN with spin–orbit coupling": 7.46}, {"member": "W5Si3 (I4/mcm)", "note": "In HSE06 the program warned of a possible lower state, with a gap or unpaired spins, though true metals can get that warning too. None was searched for. For a field along at least one axis, the Hall coefficient's sign depends on the scattering.", "r²SCAN": -1.47, "PBEsol": -1.81, "LAK": -1.26, "HSE06": -0.692, "r²SCAN with spin–orbit coupling": -1.5}], "agreement": {"margin": 0.05, "all methods": {"on_each_member's_sign": {"agree": 2, "disagree": 0}, "on_each_pair's_order": {"agree": 1, "disagree": 0}}, "PBEsol against r²SCAN": {"on_each_member's_sign": {"agree": 2, "disagree": 0}, "on_each_pair's_order": {"agree": 1, "disagree": 0}, "mean_difference": 0.015, "mean_absolute_difference_as_percent_of_the_mean_size": 8.7, "mean_absolute_difference_in_changes_between_members_as_percent_of_their_mean_size": 8.7}, "LAK against r²SCAN": {"on_each_member's_sign": {"agree": 2, "disagree": 0}, "on_each_pair's_order": {"agree": 1, "disagree": 0}, "mean_difference": -0.28, "mean_absolute_difference_as_percent_of_the_mean_size": 12.1, "mean_absolute_difference_in_changes_between_members_as_percent_of_their_mean_size": 12.1}, "HSE06 against r²SCAN": {"on_each_member's_sign": {"agree": 2, "disagree": 0}, "on_each_pair's_order": {"agree": 1, "disagree": 0}, "mean_difference": 0.914, "mean_absolute_difference_as_percent_of_the_mean_size": 22.5, "mean_absolute_difference_in_changes_between_members_as_percent_of_their_mean_size": 3.3}, "r²SCAN with spin–orbit coupling against r²SCAN": {"on_each_member's_sign": {"agree": 2, "disagree": 0}, "on_each_pair's_order": {"agree": 1, "disagree": 0}, "mean_difference": 0.385, "mean_absolute_difference_as_percent_of_the_mean_size": 10.2, "mean_absolute_difference_in_changes_between_members_as_percent_of_their_mean_size": 10.2}}}, {"quantity": "the transverse magnetoresistance at 295 K, in 10 T and for a path of 10 nm, in %", "methods_and_checks": ["Plane-wave PAW DFT, on perfect crystals at zero pressure, some of which may really be disordered, or stable only at another pressure or temperature. The main method is r²SCAN. Every method takes the main one's 0 K lattice. The transport is semiclassical, and the scattering isn't calculated: all states are assumed to have equal paths. It's a mean over three axes at right angles, and has no lab check."], "members": [{"member": "WSi2 (I4/mmm)", "r²SCAN": 0.4, "PBEsol": 0.39, "LAK": 0.4, "HSE06": 0.41, "r²SCAN with spin–orbit coupling": 0.42}, {"member": "W5Si3 (I4/mcm)", "note": "In HSE06 the program warned of a possible lower state, with a gap or unpaired spins, though true metals can get that warning too. None was searched for.", "r²SCAN": 2.1, "PBEsol": 2.2, "LAK": 1.9, "HSE06": 1.8, "r²SCAN with spin–orbit coupling": 1.5}], "agreement": {"margin": 0.01, "all methods": {"on_each_member's_sign": {"agree": 2, "disagree": 0}, "on_each_pair's_order": {"agree": 1, "disagree": 0}}, "PBEsol against r²SCAN": {"on_each_member's_sign": {"agree": 2, "disagree": 0}, "on_each_pair's_order": {"agree": 1, "disagree": 0}, "mean_difference": 0.045, "mean_absolute_difference_as_percent_of_the_mean_size": 4.4, "mean_absolute_difference_in_changes_between_members_as_percent_of_their_mean_size": 6.5}, "LAK against r²SCAN": {"on_each_member's_sign": {"agree": 2, "disagree": 0}, "on_each_pair's_order": {"agree": 1, "disagree": 0}, "mean_difference": -0.1, "mean_absolute_difference_as_percent_of_the_mean_size": 8.0, "mean_absolute_difference_in_changes_between_members_as_percent_of_their_mean_size": 11.8}, "HSE06 against r²SCAN": {"on_each_member's_sign": {"agree": 2, "disagree": 0}, "on_each_pair's_order": {"agree": 1, "disagree": 0}, "mean_difference": -0.145, "mean_absolute_difference_as_percent_of_the_mean_size": 12.4, "mean_absolute_difference_in_changes_between_members_as_percent_of_their_mean_size": 18.2}, "r²SCAN with spin–orbit coupling against r²SCAN": {"on_each_member's_sign": {"agree": 2, "disagree": 0}, "on_each_pair's_order": {"agree": 1, "disagree": 0}, "mean_difference": -0.29, "mean_absolute_difference_as_percent_of_the_mean_size": 24.8, "mean_absolute_difference_in_changes_between_members_as_percent_of_their_mean_size": 36.5}}}]}